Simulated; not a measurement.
{"material": "amorphous Hf₈₂Si₁₃Y₅ oxide", "nominal_atomic_percent": {"Hf": 27.56, "O": 66.39, "Si": 4.37, "Y": 1.68}, "how_its_cells_were_made": "The learned potential PET-MAD-S 1.6 cooled 6 melts of about 100 atoms (starting temperature 4100 to 4500 K) at 91 to 98 K/ps, with its pressure corrected to DFT's, to 45% of their starting temperature, and then to 300 K in a few ps. VASP, in r²SCAN+rVV10 without spin, then relaxed each glass's atoms and volume at 0 K. Springs kept the hot anions from pairing. So fast a quench leaves more disorder than a real glass has, and the composition may really crystallise or unmix.", "cell": "Number 1 of 6. One cell's values scatter about the glass's.", "atoms_in_the_cell": {"Hf": 28, "O": 67, "Si": 4, "Y": 2}, "structure": {"method": "A learned potential's quench, last relaxed in r²SCAN+rVV10 by our DFT code.", "cubic_cell_side_angstrom": 10.677, "positions_angstrom": {"Hf": [[2.76, 3.78, 0.46], [9.36, 4.24, 10.03], [7.19, 8.51, 4.03], [8.97, 8.14, 7.05], [2.7, 7.94, 0.35], [1.2, 6.87, 5.11], [9.46, 1.78, 1.47], [4.07, 2.19, 3.0], [6.21, 0.39, 1.45], [1.87, 5.89, 8.59], [6.1, 3.53, 0.52], [10.64, 3.79, 6.44], [7.4, 2.67, 7.86], [1.84, 0.49, 0.42], [10.37, 0.55, 8.0], [5.49, 0.68, 5.98], [4.61, 0.42, 9.17], [6.33, 7.78, 0.82], [2.55, 8.78, 7.91], [3.64, 8.92, 3.46], [9.04, 0.47, 4.94], [9.87, 7.65, 9.99], [0.52, 5.9, 1.59], [5.52, 5.18, 8.41], [0.33, 9.32, 2.96], [7.16, 3.08, 4.1], [3.28, 2.98, 7.97], [7.76, 10.22, 9.48]], "O": [[1.97, 3.99, 9.24], [3.84, 1.02, 7.29], [5.29, 2.19, 4.68], [4.36, 7.93, 1.45], [7.53, 2.04, 5.89], [9.61, 9.44, 8.93], [8.7, 1.84, 3.37], [8.14, 0.44, 0.7], [5.39, 3.11, 7.72], [3.98, 10.43, 4.95], [1.04, 7.88, 8.94], [9.04, 9.37, 3.72], [0.1, 0.2, 1.52], [3.24, 1.82, 9.73], [5.27, 7.99, 4.35], [2.23, 2.34, 3.99], [2.64, 7.36, 6.55], [0.24, 7.05, 3.24], [4.38, 3.69, 1.7], [2.33, 5.92, 0.56], [3.64, 5.0, 7.48], [1.78, 2.77, 6.71], [1.36, 10.26, 7.29], [5.87, 9.79, 10.42], [0.7, 5.57, 7.04], [0.2, 0.31, 4.16], [8.15, 3.11, 0.64], [10.53, 7.95, 5.94], [9.15, 5.84, 0.96], [6.93, 10.29, 4.99], [6.36, 0.68, 8.02], [7.88, 7.05, 5.59], [7.13, 4.11, 9.43], [2.96, 9.82, 9.91], [0.15, 5.7, 10.0], [10.62, 3.28, 0.61], [8.13, 4.41, 2.9], [4.62, 9.23, 7.95], [0.98, 4.71, 4.76], [3.36, 7.24, 9.2], [3.64, 4.32, 4.21], [9.51, 3.59, 8.13], [10.23, 1.7, 6.25], [6.53, 9.29, 2.28], [5.71, 1.63, 10.51], [0.56, 7.88, 0.9], [5.5, 6.86, 7.1], [2.49, 2.01, 1.48], [4.41, 0.3, 2.37], [5.9, 7.11, 9.53], [9.09, 10.14, 6.66], [2.93, 6.99, 3.89], [0.6, 0.99, 9.68], [7.19, 4.86, 7.19], [8.94, 4.45, 5.4], [1.79, 9.11, 4.36], [9.01, 6.76, 8.45], [6.55, 5.58, 1.01], [6.27, 2.28, 2.36], [8.61, 1.3, 8.84], [4.53, 4.3, 9.99], [8.1, 8.42, 0.03], [6.42, 4.95, 4.78], [7.14, 8.81, 7.98], [7.57, 7.09, 2.59], [1.67, 4.37, 2.35], [2.25, 9.47, 1.82]], "Si": [[5.73, 8.04, 8.17], [2.12, 3.97, 3.88], [7.66, 5.41, 5.75], [7.87, 5.65, 1.98]], "Y": [[4.41, 6.11, 5.25], [1.91, 0.68, 5.46]]}}, "density": {"method": "The volume that VASP's r²SCAN+rVV10 gave after the learned potential's quench.", "known_error": "It was 4% from the measured density (root mean square) in 45 oxide glasses and dense films.", "g_per_cm3": 8.68}, "thermal_conductivity": {"method": "Calculated by the harmonic theory of Allen and Feldman, in r²SCAN+rVV10 without spin, by our plane-wave PAW DFT code. That relaxed the cell's atoms again at its volume, to 0.003 eV/Å, and found its force constants by perturbation theory, at 500 eV and Γ. They were interpolated to 4×4×4 wavevectors, with the long-ranged forces of the Born charges. A mode's diffusivity sums its couplings to the others by the heat flux, and we gave that sum's delta function a Gaussian's standard deviation of 1.2 meV, which is four spacings of the lower half of the modes. The modes have Bose–Einstein statistics, and the structure is frozen at every temperature. Anharmonicity, the long free paths of sound waves, any electrons' heat and a film's interfaces are left out.", "known_error": "It usually reads low, and it failed its check on films. For about 55 bulk oxide glasses at room temperature, it gave a median 0.8 of the measured value, and 0.65 to 1.1 for eight in ten. About a quarter of those were measured as diffusivities, which we multiplied by our own heat capacities. For 19 oxide and nitride films the median was 0.8 too, but that range was 0.5 to 1.6, and it predicted the changes between one laboratory's films no better than assuming none. In–Zn and In–Ga–Zn oxides read 0.45 to 0.75, and no oxide of Hf or Zr could be checked. Other temperatures are nearly unchecked, and the cold values can be much lower still, as Si₃N₄'s was at 100 K.", "at_300_k_w_per_m_k": 0.826, "along_x_y_and_z_at_300_k_w_per_m_k": [0.868, 0.801, 0.81], "by_temperature_w_per_m_k": {"100 K": 0.407, "150 K": 0.562, "200 K": 0.68, "250 K": 0.765, "300 K": 0.826, "400 K": 0.903, "500 K": 0.945, "600 K": 0.971}}, "dielectric_response": {"method": "Perturbation theory in r²SCAN+rVV10 by our DFT code, on a shifted 2×2×2 mesh, with the ions' part from the harmonic modes at Γ. One soft mode can dominate that part in a cell.", "known_error": "These weren't themselves checked against measurements. In 356 oxide cells both constants were a median 2% above those of a method in VASP, whose static constant erred by about 25% against measured oxides. That one was 1.6 to 1.8 times too high for five of nine films with much La or Zr, and only 0.4 to 0.6 of the four highest measured constants, those of Nb₂O₅, SrTa₂O₆, LaLuO₃ and a bismuth borate.", "electronic_dielectric_constant": 4.21, "static_dielectric_constant": 18.2, "mean_born_charges_e": {"Hf": 4.97, "O": -2.41, "Si": 3.56, "Y": 4.02}}, "run_times": ["r²SCAN+rVV10 relaxation, perturbation theory with a field and Allen–Feldman sums in our DFT code (101 atoms): 869 s on 16 vCPUs (AMD EPYC)."]}